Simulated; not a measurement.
{"formula": "PbMoO4", "space_group": "I4_1/a", "property": "the gap in a hybrid made for molecules, with unscreened exchange at long range", "method": {"name": "a long-range corrected hybrid, starting from the crystal as relaxed in r²SCAN", "program": "dft", "settings": {"hybrid": "CAM-B3LYP"}, "run_in": "CAM-B3LYP", "as_run": ["The DFT code calculated the crystal as relaxed in r²SCAN, with no atom moved, in CAM-B3LYP, which has 19% exact exchange at short range and 65% at long range, with parameters fitted to molecules."], "in_general": "CAM-B3LYP (Yanai et al., 2004) and LC-ωPBE (Vydrov and Scuseria, 2006) lack a crystal's screening. Spin–orbit coupling and zero-point motion are left out. Allowing for those, in our tests CAM-B3LYP's gaps were 1 to 3 eV too wide in semiconductors and main-group oxides, and LC-ωPBE's 4 to 5, reaching 5 and 7 with partly filled d shells. CAM-B3LYP was within about 1 eV in alkali halides and alkaline-earth fluorides. The DFT code gives the levels and the moments. Our own scripts find the band edges, taking levels between the k-mesh's points from a like hybrid of shorter range.", "caveats": ["Spin–orbit coupling, which is left out, may narrow this gap. In our tests on 186 insulators with lead, pooled over methods from PBE and r²SCAN to hybrids and G₀W₀, it took 0.3 eV off the gap in the median, and up to 1.4."]}, "notes": ["The DFT code calculated the crystal as relaxed in r²SCAN, with no atom moved, in CAM-B3LYP, which has 19% exact exchange at short range and 65% at long range, with parameters fitted to molecules."], "structure": {"origin_choice": 2, "cell": {"a": 5.455, "c": 12.067}, "sites": [["Pb", "4a", 0, 0.25, 0.125], ["Mo", "4b", 0, 0.25, 0.625], ["O", "16f", 0.1385, 0.0165, 0.7063]], "relaxed_in": "r²SCAN", "starting_structure": "a measured one from the Crystallography Open Database"}, "values": {"band_gap_by_CAM-B3LYP_in_eV": 6.64}, "notes_on_the_results": {"notes": ["Band gap (CAM-B3LYP): 6.64 eV, indirect, from a point near k = (0.34, 0.4, 0) to a point near k = (0.47, 0.03, 0.08). The least direct gap is 6.78 eV, at a point near k = (0.47, 0.01, 0). Spin–orbit coupling, which is left out, may narrow this gap. In our tests on 186 insulators with lead, pooled over methods from PBE and r²SCAN to hybrids and G₀W₀, it took 0.3 eV off the gap in the median, and up to 1.4. r²SCAN's own gap is 2.99 eV, and its least direct gap is 3.13 eV. Here k is in the reciprocal axes of the conventional cell."]}, "run_times": {"this_calculation": ["CAM-B3LYP single point (12 atoms, 75 k-points): 52 s on 16 vCPUs (Intel Xeon).", "The DFT code, double-range-separated hybrid single point with band energies (12 atoms, 75 k-points, bands at 6 k-points): 51 s on 16 vCPUs (AMD EPYC).", "Together these used 27 vCPU-minutes."]}}